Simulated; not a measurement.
{"formula": "NaNbOCl4", "space_group": "C2", "property": "relaxed structure and formation energy", "method": {"name": "r²SCAN+rVV10", "program": "dft", "known_error": "On layered crystals in our tests, it missed measured formation enthalpies by 0.08 eV per atom and volumes by 1.9% on average. Its competing phases and elements may have used any of our builds. Put on one zero, their energies agreed within 0.13 meV per atom in nine of ten, but about one magnetic run in fifty ended in another state."}, "notes": ["The hull is built from a list of measured and predicted phases of these elements, in the same method. Most of those were relaxed by a learned potential and then loosely by DFT, which in a few left the potential's cell as it was.", "In our tests the cohesive energies of 22 transition metals missed by 0.4 eV per atom on average, and a compound carries its elements' errors in proportion.", "A label such as Cl1 counts that element's sites, in the structure's order.", "The formation energy is relative to bcc Na, bcc Nb, O₂ molecules and Cl₂ molecules.", "Our list of phases has no other structure of this formula, so none was compared.", "The gap of a halide in r²SCAN+rVV10 is typically 25 to 35% too narrow, by our tests."], "structure": {"cell": {"a": 12.46, "b": 3.919, "c": 6.828, "beta": 108.29}, "sites": [["Na", "2a", 0, 0, 0], ["Nb", "2b", 0, 0.547, 0.5], ["O", "2b", 0, 0.9985, 0.5], ["Cl", "4c", 0.1295, 0.4908, 0.3038], ["Cl", "4c", 0.1494, 0.4821, 0.815]], "relaxed_in": "r²SCAN+rVV10", "before_relaxation": {"source": "a calculated one, made by putting other elements into a structure from the Materials Project or the Crystallography Open Database and relaxing it with the learned potential PET-OMat", "space_group": "C2", "cell": {"a": 13.621, "b": 4.054, "c": 7.033, "beta": 107.95}, "sites": [["Na", "2a", 0, 0, 0], ["Nb", "2b", 0, 0.5497, 0.5], ["O", "2b", 0, 0.9917, 0.5], ["Cl", "4c", 0.1039, 0.494, 0.2725], ["Cl", "4c", 0.1498, 0.4708, 0.7801]]}}, "values": {"formation_energy_eV_per_atom": -2.008, "energy_above_hull_meV_per_atom": 18, "cohesive_energy_eV_per_atom": 4.29, "band_gap_eV": 2.69, "gap_is_direct": false, "least_direct_gap_eV": 2.76, "density_g_per_cm3": 2.87, "volume_Å3_per_atom": 22.62, "magnetic_order": "none", "dimensions_of_bonding": 2, "is_polar": true, "nearest_neighbours_Å": {"Nb–O": 1.77, "Nb–Cl": 2.38, "Na–Cl": 2.92}, "neighbours": {"Na": "8 Cl at 2.92 to 3.26 Å [NaCl₈ cube]", "Nb": "2 O at 1.77 and 2.15 Å (180° apart) and 4 Cl (2 at 2.38 and 2 at 2.41 Å) [NbO₂Cl₄ octahedron, uneven bonds, angles 84 to 96°]", "O": "2 Nb at 1.77 and 2.15 Å (180° apart)", "Cl1": "1 Nb at 2.41 Å and 2 Na at 2.92 and 2.96 Å", "Cl2": "1 Nb at 2.38 Å and 2 Na at 3.18 and 3.26 Å"}, "shortest_distances_of_other_pairs_Å": {"Na–O": 3.41, "Na–Nb": 3.85, "Na–Na": 3.92, "Nb–Nb": 3.92}, "lowest_mixture_of_other_formulas": [{"formula": "NbOCl3", "space_group": "P-42_1m", "share_of_atoms": 0.714, "formation_energy_eV_per_atom": -1.979, "structure_is_from": "the Materials Project"}, {"formula": "NaCl", "space_group": "Fm-3m", "share_of_atoms": 0.286, "formation_energy_eV_per_atom": -2.147, "structure_is_from": "the Materials Project"}], "energy_above_that_mixture_meV_per_atom": 18}, "notes_on_the_results": {"notes": ["DFT reaches this structure both by itself and after a learned potential has taken the relaxation's first steps. No distortion of lower symmetry was looked for, except any that an order of spins or orbitals brings, so the crystal may be unstable against one.", "Through its 8 Cl, Na shares faces with 2 Na, and edges with 4 Nb. Through its 2 O and 4 Cl, Nb shares edges with 4 Na, and corners with 2 Nb (Nb–O–Nb 180°).", "The strongest bonds, judged by their lengths, form layers, and the shortest contact between those is Cl–Cl at 3.54 Å.", "No moments survive from a start with parallel spins.", "The band gap is indirect, from a point near k = (0, 0.33, 0) to the zone-boundary point k = (1, 0, 0). The least direct gap lies at a point near k = (0.33, 0, 0.03). Here k is in the reciprocal axes of the conventional cell."]}, "run_times": {"relaxation_and_ground_state": ["The learned potential PET-MAD, first guess at the structure, which DFT may not use (7 atoms): 12 s on 4 vCPUs (Intel Xeon).", "r²SCAN+rVV10 single point, 2 runs (7 atoms, spin-polarised): 12 s (60 k-points) and 13 s (72 k-points) on 4 vCPUs (Intel Xeon).", "r²SCAN+rVV10 relaxation, 3 runs (7 atoms): from 12 s (36 k-points, 7 steps) to 22 s (36 k-points, 5 steps) on 4 vCPUs (Intel Xeon), summing to 55 s.", "r²SCAN+rVV10 relaxation (7 atoms, 240 k-points, 2 steps): 11 s on 16 vCPUs (Intel Xeon).", "r²SCAN+rVV10 single point with band energies (7 atoms, 72 k-points, bands at 138 k-points): 8 s on 16 vCPUs (Intel Xeon).", "r²SCAN+rVV10 single point with band energies, 2 runs (7 atoms, 72 k-points): 8 s (bands at 15 k-points) and 19 s (bands at 29 k-points) on 4 vCPUs (Intel Xeon).", "Together these used 13 vCPU-minutes."]}}